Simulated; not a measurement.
{"material": "amorphous Be₀.₈Al₀.₂O₁.₁ on Si", "family": "amorphous insulators on silicon, germanium and other cubic channels", "design": {"channel": "Si", "host": "Be", "guest": "Al", "share": 0.2, "nitrogen": 0}, "what": "one periodic stack of amorphous Be₀.₈Al₀.₂O₁.₁ and Si(001), with two interfaces", "formula": "Al16Be64O104Si88", "method": "A stack is periodic, with two abrupt interfaces on Si(001), and has no native oxide, interlayer, hydrogen or fixed charge. The insulator has just enough extra anions to take the electrons of the faces' cut bonds. The insulator was melted and quenched between the faces by the learned potential PET-MAD, with every mass set to 25 u, under restraints that keep the channel whole, its back bonds free of anions, the anions apart and the film unpolarised. Then r²SCAN relaxed it for up to about eight steps at one k-point, with the channel's inner planes held, and lined up the two sides by the potentials at their atoms. The insulator's edges are medians over 6 cells of the glass alone, which PET-MAD quenched and r²SCAN relaxed. They are from PBE0 with 1/ε∞ of exact exchange, in one snapshot of PET-MAD's zero-point and 300 K vibrations. The channel's edges are HSE06's at r²SCAN's lattice, with the valence edge raised as spin–orbit coupling raises r²SCAN's. The code is our DFT code, but for the channel's lattice and spin–orbit shift and the glass's ε∞, which are VASP's.", "check_against_measurements": {"summary": "This method failed its check, against internal photoemission from one group on 12 channels and photoemission from seven groups on silicon. Between channels, a change in the insulator's conduction edge over the channel's valence edge was 0.68 eV off (root mean square), where 0.5 was allowed and predicting no change gives 0.70. A change of insulator was 0.69 eV off for electrons, against 0.64, and 0.87 for holes, against 0.92. Without silica, both were about twice as far off as predicting no change. Against internal photoemission, the conduction edges of insulators other than silica lay 0.5 eV too low on silicon, on average, and 0.5 eV too high on germanium. Barriers for holes were 0.7 eV too high on average, and Al₂O₃'s and HfO₂'s on silicon 0.9 to 2.3 eV too high. Nine of the alloy channels weren't compared, SiGe among them. The channel's gap, which the barrier for electrons subtracts, is unchecked, as are the density, the permittivity and the bonds.", "properties": {}}, "caveats": ["The potential feels no long-range field, and it sets where the ions near the interface end up, and so the interface's dipole. Melting eight pairs again in r²SCAN moved their mean barriers by up to 0.7 eV, and the standard errors leave that out.", "A stack has a gap if r²SCAN gives it over 0.3 eV at its one k-point. The others are averaged in, and the mean is unsound if they are the majority.", "By our own rule, a cell is partly crystallised if its cations' strongest Bragg peak is over half a perfect crystal's. Glassy ones have 0.15 to 0.4 of it, and some lie between.", "The hybrid's gaps of these glasses can miss those of real films by about 2 eV either way. Silica's is 9.9 eV against a measured 8.9 (Afanas'ev and Stesmans, 2000)."], "this_stack": {"electron_barrier_ev": 1.812, "hole_barrier_ev": 5.071, "r2scan_gap_at_one_k_point_ev": 0.942}, "mean_of_all_stacks": {"electron_barrier_ev": 2.09, "hole_barrier_ev": 4.794, "percent_with_a_gap": 80.0}, "partly_crystallised": false, "strongest_bragg_peak_of_the_cations": 0.141, "mean_atom_of_the_channel_faces": {"bonds_to_insulator_anions": 2.0, "bonds_to_insulator_cations": 0.0, "bonds_along_the_face": 0.0, "share_with_under_four_bonds": 0.0}, "largest_force_left_ev_angstrom": 0.129, "quench_ps": 14.7, "structure_from_learned_potential": {"lattice_angstrom": [[10.88, 0.0, 0.0], [0.0, 10.88, 0.0], [0.0, 0.0, 31.356]], "sites_fractional": [["Si", 0.0183, 0.0378, 0.4405], ["Si", 0.2401, 0.2312, 0.434], ["Si", 0.0119, 0.532, 0.4396], ["Si", 0.2286, 0.7317, 0.4428], ["Si", 0.5179, 0.0163, 0.435], ["Si", 0.7157, 0.2335, 0.436], ["Si", 0.5054, 0.5226, 0.4252], ["Si", 0.7232, 0.7149, 0.4359], ["Si", 0.1238, 0.3826, 0.3964], ["Si", 0.3776, 0.1222, 0.3899], ["Si", 0.1206, 0.8789, 0.3986], ["Si", 0.3651, 0.641, 0.3894], ["Si", 0.621, 0.3744, 0.388], ["Si", 0.872, 0.1327, 0.3944], ["Si", 0.6292, 0.874, 0.3934], ["Si", 0.8745, 0.6254, 0.391], ["Si", 0.0004, 0.2552, 0.35], ["Si", 0.2465, 0.9959, 0.3494], ["Si", 0.0002, 0.7555, 0.3496], ["Si", 0.2481, 0.501, 0.3487], ["Si", 0.4971, 0.2493, 0.3458], ["Si", 0.7541, 0.0, 0.3493], ["Si", 0.5009, 0.757, 0.3475], ["Si", 0.7525, 0.4986, 0.3469], ["Si", 0.125, 0.125, 0.3036], ["Si", 0.375, 0.375, 0.3036], ["Si", 0.125, 0.625, 0.3036], ["Si", 0.375, 0.875, 0.3036], ["Si", 0.625, 0.125, 0.3036], ["Si", 0.875, 0.375, 0.3036], ["Si", 0.625, 0.625, 0.3036], ["Si", 0.875, 0.875, 0.3036], ["Si", 0.0, 0.0, 0.2602], ["Si", 0.25, 0.25, 0.2602], ["Si", 0.0, 0.5, 0.2602], ["Si", 0.25, 0.75, 0.2602], ["Si", 0.5, 0.0, 0.2602], ["Si", 0.75, 0.25, 0.2602], ["Si", 0.5, 0.5, 0.2602], ["Si", 0.75, 0.75, 0.2602], ["Si", 0.125, 0.375, 0.2169], ["Si", 0.375, 0.125, 0.2169], ["Si", 0.125, 0.875, 0.2169], ["Si", 0.375, 0.625, 0.2169], ["Si", 0.625, 0.375, 0.2169], ["Si", 0.875, 0.125, 0.2169], ["Si", 0.625, 0.875, 0.2169], ["Si", 0.875, 0.625, 0.2169], ["Si", 0.0, 0.25, 0.1735], ["Si", 0.25, 0.0, 0.1735], ["Si", 0.0, 0.75, 0.1735], ["Si", 0.25, 0.5, 0.1735], ["Si", 0.5, 0.25, 0.1735], ["Si", 0.75, 0.0, 0.1735], ["Si", 0.5, 0.75, 0.1735], ["Si", 0.75, 0.5, 0.1735], ["Si", 0.125, 0.125, 0.1301], ["Si", 0.375, 0.375, 0.1301], ["Si", 0.125, 0.625, 0.1301], ["Si", 0.375, 0.875, 0.1301], ["Si", 0.625, 0.125, 0.1301], ["Si", 0.875, 0.375, 0.1301], ["Si", 0.625, 0.625, 0.1301], ["Si", 0.875, 0.875, 0.1301], ["Si", 0.0006, 0.003, 0.0885], ["Si", 0.2573, 0.2418, 0.0858], ["Si", 0.0055, 0.4983, 0.0859], ["Si", 0.2536, 0.7447, 0.0876], ["Si", 0.5045, 0.9964, 0.0852], ["Si", 0.7529, 0.2465, 0.0877], ["Si", 0.5002, 0.5046, 0.088], ["Si", 0.7553, 0.7409, 0.0862], ["Si", 0.1335, 0.3694, 0.0445], ["Si", 0.3864, 0.1232, 0.0387], ["Si", 0.1324, 0.8801, 0.0488], ["Si", 0.3764, 0.6216, 0.0424], ["Si", 0.6361, 0.3863, 0.0484], ["Si", 0.8746, 0.12, 0.0438], ["Si", 0.6278, 0.8613, 0.0438], ["Si", 0.885, 0.6234, 0.0401], ["Si", 0.9874, 0.2638, 0.0041], ["Si", 0.2737, 0.9686, 0.0007], ["Si", 0.9978, 0.7771, 0.0042], ["Si", 0.282, 0.467, 0.0012], ["Si", 0.5074, 0.2793, 0.0046], ["Si", 0.7738, 0.9649, 0.0034], ["Si", 0.4839, 0.7605, 0.9984], ["Si", 0.7784, 0.4739, 0.9994], ["O", 0.059, 0.345, 0.6833], ["O", 0.9339, 0.5, 0.4811], ["O", 0.7875, 0.3872, 0.6673], ["O", 0.1312, 0.9549, 0.6713], ["O", 0.7999, 0.7725, 0.6337], ["O", 0.1093, 0.6972, 0.833], ["O", 0.1348, 0.1319, 0.4502], ["O", 0.7683, 0.4384, 0.8736], ["Al", 0.5051, 0.2554, 0.565], ["O", 0.5067, 0.9966, 0.8258], ["O", 0.1138, 0.6691, 0.5829], ["Be", 0.5536, 0.0244, 0.6012], ["O", 0.3047, 0.0421, 0.8754], ["Be", 0.624, 0.4696, 0.773], ["Be", 0.0887, 0.0633, 0.6409], ["Be", 0.5383, 0.3194, 0.8384], ["O", 0.3545, 0.2772, 0.6608], ["O", 0.1466, 0.2975, 0.8296], ["O", 0.9389, 0.6499, 0.7739], ["O", 0.4556, 0.9534, 0.4752], ["O", 0.3331, 0.8561, 0.7922], ["O", 0.2927, 0.0311, 0.5352], ["O", 0.2069, 0.0831, 0.7987], ["Be", 0.0472, 0.2367, 0.9143], ["O", 0.168, 0.8991, 0.7433], ["Be", 0.3143, 0.7083, 0.6815], ["O", 0.7451, 0.5559, 0.7975], ["O", 0.2353, 0.5042, 0.954], ["Be", 0.1227, 0.5977, 0.6266], ["Al", 0.6377, 0.1185, 0.9336], ["Be", 0.6668, 0.383, 0.5052], ["Be", 0.868, 0.9334, 0.8335], ["Be", 0.6973, 0.856, 0.6116], ["Be", 0.0582, 0.0022, 0.867], ["O", 0.9034, 0.6034, 0.5547], ["O", 0.736, 0.1249, 0.73], ["Al", 0.6813, 0.6868, 0.7664], ["O", 0.7106, 0.5556, 0.6056], ["O", 0.6669, 0.3595, 0.7456], ["Al", 0.9428, 0.405, 0.6475], ["O", 0.732, 0.4895, 0.9483], ["Be", 0.8919, 0.5112, 0.783], ["O", 0.1001, 0.1215, 0.8898], ["Al", 0.857, 0.6383, 0.6071], ["Al", 0.6566, 0.439, 0.6378], ["Be", 0.459, 0.93, 0.6536], ["Be", 0.4927, 0.5551, 0.7091], ["O", 0.3635, 0.6135, 0.7137], ["Be", 0.8982, 0.7214, 0.7363], ["O", 0.2028, 0.9817, 0.9535], ["Be", 0.4385, 0.2329, 0.8899], ["Al", 0.5101, 0.6918, 0.8982], ["Be", 0.2781, 0.9924, 0.7696], ["O", 0.9506, 0.0903, 0.6327], ["O", 0.046, 0.2122, 0.9615], ["Be", 0.6448, 0.2186, 0.7558], ["Al", 0.0538, 0.0829, 0.7795], ["O", 0.9712, 0.5626, 0.6398], ["Be", 0.8359, 0.0122, 0.6376], ["O", 0.541, 0.0045, 0.6884], ["O", 0.9719, 0.0135, 0.7374], ["Be", 0.2153, 0.6031, 0.84], ["O", 0.0651, 0.878, 0.8927], ["O", 0.4169, 0.2272, 0.834], ["O", 0.8823, 0.3677, 0.9931], ["O", 0.7065, 0.5075, 0.5229], ["Be", 0.0016, 0.3333, 0.7293], ["Be", 0.0444, 0.5797, 0.5532], ["O", 0.4114, 0.5631, 0.882], ["O", 0.3816, 0.8689, 0.9905], ["O", 0.939, 0.6094, 0.902], ["Be", 0.0098, 0.2965, 0.8073], ["O", 0.5261, 0.7042, 0.9531], ["O", 0.7528, 0.303, 0.4789], ["O", 0.3281, 0.0422, 0.7256], ["O", 0.616, 0.1248, 0.4484], ["Be", 0.2548, 0.9475, 0.7015], ["O", 0.5544, 0.3321, 0.6128], ["O", 0.1687, 0.6721, 0.7523], ["O", 0.7658, 0.7466, 0.7243], ["O", 0.0223, 0.2356, 0.7628], ["O", 0.1136, 0.4526, 0.547], ["Al", 0.2558, 0.1825, 0.8432], ["Be", 0.9666, 0.1316, 0.5235], ["O", 0.4557, 0.8277, 0.8737], ["O", 0.75, 0.0085, 0.8348], ["O", 0.6102, 0.6168, 0.4443], ["Be", 0.7791, 0.3878, 0.7183], ["O", 0.7776, 0.7395, 0.4833], ["O", 0.3412, 0.8474, 0.6723], ["O", 0.8859, 0.8713, 0.9904], ["O", 0.7443, 0.2017, 0.902], ["Be", 0.8403, 0.5537, 0.5124], ["O", 0.6536, 0.7966, 0.8076], ["Be", 0.9016, 0.9256, 0.5237], ["Al", 0.1955, 0.32, 0.6516], ["Al", 0.2651, 0.4594, 0.5687], ["O", 0.9893, 0.9977, 0.8242], ["O", 0.5354, 0.3312, 0.5178], ["O", 0.7262, 0.9988, 0.6083], ["O", 0.7056, 0.0017, 0.9599], ["O", 0.1711, 0.513, 0.876], ["Be", 0.3595, 0.9154, 0.5072], ["O", 0.5021, 0.0984, 0.9068], ["Be", 0.5201, 0.8014, 0.5732], ["O", 0.607, 0.2541, 0.965], ["O", 0.571, 0.5869, 0.7474], ["Be", 0.0409, 0.5083, 0.9052], ["O", 0.184, 0.1652, 0.6323], ["Be", 0.6806, 0.5176, 0.8416], ["Be", 0.2261, 0.8015, 0.7698], ["Be", 0.8496, 0.0495, 0.7207], ["O", 0.8581, 0.1409, 0.5551], ["O", 0.8581, 0.8003, 0.8516], ["O", 0.977, 0.4475, 0.8207], ["O", 0.5404, 0.3391, 0.8894], ["O", 0.0835, 0.7558, 0.9628], ["Be", 0.0441, 0.3356, 0.5581], ["O", 0.317, 0.5693, 0.8055], ["Be", 0.3116, 0.9487, 0.5762], ["O", 0.7983, 0.9605, 0.6839], ["Be", 0.3357, 0.7072, 0.5321], ["O", 0.083, 0.2098, 0.5372], ["Be", 0.6727, 0.0319, 0.6982], ["Al", 0.2441, 0.1831, 0.5293], ["O", 0.636, 0.2243, 0.8171], ["O", 0.1228, 0.6284, 0.4541], ["Be", 0.2978, 0.6008, 0.7572], ["Al", 0.9957, 0.7412, 0.8727], ["Be", 0.7149, 0.8094, 0.52], ["Be", 0.6674, 0.5941, 0.5582], ["Be", 0.9238, 0.1822, 0.5955], ["O", 0.3061, 0.2586, 0.4823], ["O", 0.8995, 0.4305, 0.7396], ["O", 0.9838, 0.8653, 0.5544], ["O", 0.9637, 0.024, 0.4896], ["Al", 0.6795, 0.352, 0.9163], ["O", 0.7575, 0.9386, 0.5286], ["Be", 0.5065, 0.1408, 0.8056], ["Al", 0.761, 0.1687, 0.8459], ["Be", 0.462, 0.3594, 0.6505], ["O", 0.9638, 0.3209, 0.6], ["Be", 0.3264, 0.1496, 0.6359], ["Be", 0.7342, 0.0556, 0.5578], ["O", 0.3986, 0.3741, 0.9894], ["Be", 0.0949, 0.4068, 0.8515], ["O", 0.351, 0.5812, 0.5514], ["O", 0.283, 0.7761, 0.4898], ["O", 0.5158, 0.155, 0.7565], ["Be", 0.4617, 0.0755, 0.7224], ["Be", 0.2049, 0.8482, 0.6436], ["O", 0.5502, 0.867, 0.6166], ["Be", 0.793, 0.559, 0.9047], ["O", 0.582, 0.1136, 0.565], ["Be", 0.8959, 0.3749, 0.8578], ["Be", 0.0942, 0.812, 0.5739], ["Be", 0.4294, 0.5281, 0.8326], ["O", 0.3318, 0.2917, 0.565], ["Be", 0.1024, 0.7064, 0.705], ["Be", 0.066, 0.6645, 0.7883], ["O", 0.0067, 0.3709, 0.8965], ["Be", 0.4424, 0.9994, 0.8781], ["O", 0.5285, 0.4712, 0.6722], ["O", 0.4045, 0.0386, 0.6192], ["Be", 0.2159, 0.062, 0.9117], ["O", 0.5507, 0.4612, 0.8199], ["Be", 0.6354, 0.9385, 0.8199], ["Be", 0.8181, 0.8137, 0.6813], ["Al", 0.3035, 0.4509, 0.9067], ["O", 0.6696, 0.6448, 0.8771], ["O", 0.9831, 0.7833, 0.7043], ["O", 0.2102, 0.4637, 0.6243], ["O", 0.4208, 0.4587, 0.4605], ["O", 0.1789, 0.6964, 0.6641], ["Be", 0.4238, 0.3496, 0.488], ["O", 0.3979, 0.8328, 0.5525], ["O", 0.6381, 0.737, 0.5557], ["Be", 0.0501, 0.9175, 0.7127], ["O", 0.3058, 0.291, 0.8999], ["Be", 0.1192, 0.8689, 0.9377], ["Be", 0.426, 0.8729, 0.827], ["O", 0.8966, 0.2441, 0.8359], ["O", 0.1989, 0.8871, 0.5977], ["Be", 0.7308, 0.7423, 0.8461]]}, "structure_after_r2scan": {"lattice_angstrom": [[10.88, 0.0, 0.0], [0.0, 10.88, 0.0], [0.0, 0.0, 31.356]], "sites_fractional": [["Si", 0.0164, 0.0346, 0.4372], ["Si", 0.2385, 0.2268, 0.4316], ["Si", 0.0109, 0.5303, 0.4369], ["Si", 0.2279, 0.7281, 0.4378], ["Si", 0.5189, 0.0146, 0.4321], ["Si", 0.7166, 0.2317, 0.4336], ["Si", 0.5037, 0.5183, 0.4228], ["Si", 0.7232, 0.7094, 0.4337], ["Si", 0.1231, 0.3799, 0.3959], ["Si", 0.3772, 0.1204, 0.3884], ["Si", 0.1191, 0.8771, 0.3969], ["Si", 0.3651, 0.6377, 0.3871], ["Si", 0.6214, 0.3726, 0.3869], ["Si", 0.8722, 0.1322, 0.3926], ["Si", 0.6315, 0.8719, 0.3927], ["Si", 0.8745, 0.6232, 0.389], ["Si", 0.0011, 0.2544, 0.3488], ["Si", 0.2455, 0.995, 0.3482], ["Si", 0.9997, 0.754, 0.3482], ["Si", 0.2464, 0.4987, 0.3476], ["Si", 0.4971, 0.2486, 0.345], ["Si", 0.7535, 0.9992, 0.3483], ["Si", 0.5018, 0.7559, 0.3467], ["Si", 0.751, 0.4971, 0.3459], ["Si", 0.125, 0.125, 0.3036], ["Si", 0.375, 0.375, 0.3036], ["Si", 0.125, 0.625, 0.3036], ["Si", 0.375, 0.875, 0.3036], ["Si", 0.625, 0.125, 0.3036], ["Si", 0.875, 0.375, 0.3036], ["Si", 0.625, 0.625, 0.3036], ["Si", 0.875, 0.875, 0.3036], ["Si", 0.0, 0.0, 0.2602], ["Si", 0.25, 0.25, 0.2602], ["Si", 0.0, 0.5, 0.2602], ["Si", 0.25, 0.75, 0.2602], ["Si", 0.5, 0.0, 0.2602], ["Si", 0.75, 0.25, 0.2602], ["Si", 0.5, 0.5, 0.2602], ["Si", 0.75, 0.75, 0.2602], ["Si", 0.125, 0.375, 0.2169], ["Si", 0.375, 0.125, 0.2169], ["Si", 0.125, 0.875, 0.2169], ["Si", 0.375, 0.625, 0.2169], ["Si", 0.625, 0.375, 0.2169], ["Si", 0.875, 0.125, 0.2169], ["Si", 0.625, 0.875, 0.2169], ["Si", 0.875, 0.625, 0.2169], ["Si", 0.0, 0.25, 0.1735], ["Si", 0.25, 0.0, 0.1735], ["Si", 0.0, 0.75, 0.1735], ["Si", 0.25, 0.5, 0.1735], ["Si", 0.5, 0.25, 0.1735], ["Si", 0.75, 0.0, 0.1735], ["Si", 0.5, 0.75, 0.1735], ["Si", 0.75, 0.5, 0.1735], ["Si", 0.125, 0.125, 0.1301], ["Si", 0.375, 0.375, 0.1301], ["Si", 0.125, 0.625, 0.1301], ["Si", 0.375, 0.875, 0.1301], ["Si", 0.625, 0.125, 0.1301], ["Si", 0.875, 0.375, 0.1301], ["Si", 0.625, 0.625, 0.1301], ["Si", 0.875, 0.875, 0.1301], ["Si", 0.9995, 0.0036, 0.0884], ["Si", 0.2567, 0.2431, 0.0858], ["Si", 0.0041, 0.4986, 0.0859], ["Si", 0.2521, 0.7453, 0.087], ["Si", 0.5029, 0.9984, 0.0841], ["Si", 0.7496, 0.2477, 0.0868], ["Si", 0.4962, 0.5069, 0.0866], ["Si", 0.753, 0.7423, 0.0859], ["Si", 0.1289, 0.3663, 0.0444], ["Si", 0.3815, 0.1263, 0.0368], ["Si", 0.1294, 0.8795, 0.0483], ["Si", 0.368, 0.6212, 0.039], ["Si", 0.6282, 0.3851, 0.0463], ["Si", 0.8708, 0.1175, 0.0433], ["Si", 0.6243, 0.8606, 0.0424], ["Si", 0.8824, 0.6225, 0.0398], ["Si", 0.986, 0.2578, 0.0038], ["Si", 0.2704, 0.968, 0.0], ["Si", 0.9952, 0.776, 0.0036], ["Si", 0.2655, 0.4658, 0.9978], ["Si", 0.495, 0.2867, 0.0006], ["Si", 0.7727, 0.9624, 0.0023], ["Si", 0.479, 0.7616, 0.9963], ["Si", 0.7793, 0.4682, 0.0], ["O", 0.0523, 0.3436, 0.6817], ["O", 0.9306, 0.507, 0.4787], ["O", 0.7812, 0.3813, 0.6651], ["O", 0.1296, 0.9499, 0.6699], ["O", 0.7902, 0.7668, 0.6323], ["O", 0.1085, 0.6883, 0.8323], ["O", 0.1336, 0.127, 0.4478], ["O", 0.7707, 0.4402, 0.8732], ["Al", 0.4994, 0.2513, 0.5637], ["O", 0.51, 0.9891, 0.8131], ["O", 0.1052, 0.6602, 0.5803], ["Be", 0.5244, 0.0229, 0.5992], ["O", 0.2967, 0.0346, 0.8756], ["Be", 0.6207, 0.4642, 0.7721], ["Be", 0.0867, 0.0634, 0.6422], ["Be", 0.5363, 0.312, 0.8357], ["O", 0.3464, 0.2825, 0.6621], ["O", 0.1432, 0.2906, 0.8277], ["O", 0.9358, 0.6428, 0.7721], ["O", 0.4582, 0.9511, 0.4727], ["O", 0.3225, 0.8502, 0.7936], ["O", 0.2826, 0.0195, 0.5301], ["O", 0.204, 0.0761, 0.7972], ["Be", 0.0422, 0.2313, 0.9134], ["O", 0.1668, 0.884, 0.7408], ["Be", 0.3086, 0.7002, 0.6797], ["O", 0.7413, 0.5489, 0.7957], ["O", 0.2032, 0.4887, 0.9492], ["Be", 0.1134, 0.5918, 0.6243], ["Al", 0.6335, 0.1166, 0.9327], ["Be", 0.6664, 0.3769, 0.5034], ["Be", 0.8664, 0.923, 0.834], ["Be", 0.6932, 0.8607, 0.6124], ["Be", 0.0562, 0.9947, 0.8661], ["O", 0.8926, 0.6039, 0.5525], ["O", 0.734, 0.1148, 0.732], ["Al", 0.679, 0.6798, 0.7643], ["O", 0.7016, 0.549, 0.6026], ["O", 0.6625, 0.3558, 0.7436], ["Al", 0.9359, 0.3995, 0.6453], ["O", 0.7377, 0.4827, 0.9475], ["Be", 0.8859, 0.5053, 0.7818], ["O", 0.0932, 0.1169, 0.8881], ["Al", 0.846, 0.6327, 0.6051], ["Al", 0.65, 0.4344, 0.6359], ["Be", 0.4561, 0.9274, 0.6551], ["Be", 0.488, 0.5507, 0.708], ["O", 0.3577, 0.6067, 0.7122], ["Be", 0.8956, 0.7144, 0.7347], ["O", 0.1959, 0.981, 0.953], ["Be", 0.4376, 0.2222, 0.8873], ["Al", 0.504, 0.6937, 0.8959], ["Be", 0.2748, 0.9819, 0.7692], ["O", 0.95, 0.0889, 0.6326], ["O", 0.0447, 0.2081, 0.9605], ["Be", 0.6413, 0.2159, 0.7558], ["Al", 0.0496, 0.0799, 0.7799], ["O", 0.9623, 0.5568, 0.6368], ["Be", 0.838, 0.0083, 0.6384], ["O", 0.5426, 0.9832, 0.6921], ["O", 0.9738, 0.0084, 0.7367], ["Be", 0.2181, 0.597, 0.8392], ["O", 0.0636, 0.8713, 0.892], ["O", 0.4152, 0.2163, 0.8317], ["O", 0.8833, 0.3634, 0.9911], ["O", 0.7003, 0.5046, 0.5191], ["Be", 0.9962, 0.3301, 0.7281], ["Be", 0.0321, 0.5726, 0.5504], ["O", 0.4074, 0.5597, 0.8817], ["O", 0.3798, 0.8725, 0.9856], ["O", 0.9566, 0.5955, 0.9047], ["Be", 0.0074, 0.2939, 0.8059], ["O", 0.5214, 0.7065, 0.9505], ["O", 0.7543, 0.2987, 0.477], ["O", 0.3273, 0.0295, 0.7251], ["O", 0.6163, 0.1234, 0.4451], ["Be", 0.2532, 0.9359, 0.7008], ["O", 0.5458, 0.3283, 0.6116], ["O", 0.1637, 0.66, 0.752], ["O", 0.7635, 0.7335, 0.721], ["O", 0.0189, 0.2317, 0.7613], ["O", 0.1038, 0.446, 0.5441], ["Al", 0.2531, 0.1768, 0.8422], ["Be", 0.9627, 0.1244, 0.5211], ["O", 0.4504, 0.8372, 0.8733], ["O", 0.7499, 0.002, 0.8343], ["O", 0.6067, 0.6161, 0.4406], ["Be", 0.7737, 0.3841, 0.7164], ["O", 0.7768, 0.7236, 0.4827], ["O", 0.3375, 0.8391, 0.6696], ["O", 0.8852, 0.8703, 0.9876], ["O", 0.7378, 0.2002, 0.8999], ["Be", 0.83, 0.5673, 0.5072], ["O", 0.6627, 0.7966, 0.8027], ["Be", 0.896, 0.9191, 0.5199], ["Al", 0.1894, 0.3208, 0.6509], ["Al", 0.2555, 0.453, 0.5658], ["O", 0.9866, 0.9896, 0.8234], ["O", 0.5348, 0.3232, 0.5162], ["O", 0.7377, 0.9931, 0.6067], ["O", 0.7053, 0.0023, 0.9587], ["O", 0.1791, 0.5009, 0.8729], ["Be", 0.3577, 0.9066, 0.5011], ["O", 0.4989, 0.0889, 0.9054], ["Be", 0.514, 0.7985, 0.5704], ["O", 0.5964, 0.2556, 0.9616], ["O", 0.5663, 0.5812, 0.7463], ["Be", 0.0707, 0.4969, 0.9126], ["O", 0.1808, 0.1644, 0.633], ["Be", 0.676, 0.5202, 0.8416], ["Be", 0.2164, 0.7916, 0.7718], ["Be", 0.8492, 0.0425, 0.7216], ["O", 0.8562, 0.1317, 0.5534], ["O", 0.858, 0.7876, 0.8515], ["O", 0.976, 0.4428, 0.8188], ["O", 0.5369, 0.3328, 0.8863], ["O", 0.0821, 0.7521, 0.9623], ["Be", 0.0363, 0.3284, 0.5554], ["O", 0.3194, 0.5664, 0.8043], ["Be", 0.2869, 0.9227, 0.566], ["O", 0.7982, 0.9543, 0.684], ["Be", 0.3332, 0.6968, 0.5269], ["O", 0.0787, 0.2036, 0.5344], ["Be", 0.6718, 0.0199, 0.7011], ["Al", 0.2395, 0.1757, 0.5264], ["O", 0.6353, 0.2179, 0.8139], ["O", 0.1241, 0.6251, 0.4501], ["Be", 0.2957, 0.5954, 0.7563], ["Al", 0.9966, 0.7305, 0.874], ["Be", 0.7098, 0.7987, 0.5183], ["Be", 0.657, 0.5858, 0.555], ["Be", 0.9194, 0.1757, 0.5942], ["O", 0.3048, 0.2523, 0.48], ["O", 0.8936, 0.425, 0.738], ["O", 0.9817, 0.8577, 0.5489], ["O", 0.9569, 0.0197, 0.486], ["Al", 0.6736, 0.3502, 0.9149], ["O", 0.7518, 0.9288, 0.5264], ["Be", 0.5026, 0.133, 0.8015], ["Al", 0.7585, 0.1629, 0.8444], ["Be", 0.4565, 0.3585, 0.6502], ["O", 0.9574, 0.3145, 0.5977], ["Be", 0.3223, 0.1514, 0.6403], ["Be", 0.7346, 0.0437, 0.5577], ["O", 0.3883, 0.3824, 0.98], ["Be", 0.0942, 0.4004, 0.8515], ["O", 0.343, 0.5716, 0.5467], ["O", 0.2862, 0.771, 0.4847], ["O", 0.5093, 0.1603, 0.7524], ["Be", 0.4609, 0.064, 0.7231], ["Be", 0.2, 0.8426, 0.6419], ["O", 0.5451, 0.8727, 0.6124], ["Be", 0.828, 0.5288, 0.9097], ["O", 0.572, 0.1063, 0.5649], ["Be", 0.8961, 0.3717, 0.8567], ["Be", 0.0834, 0.8008, 0.5717], ["Be", 0.43, 0.5244, 0.8322], ["O", 0.3259, 0.2858, 0.5619], ["Be", 0.0992, 0.6995, 0.705], ["Be", 0.0618, 0.6491, 0.7885], ["O", 0.0096, 0.3657, 0.8954], ["Be", 0.423, 0.9798, 0.8881], ["O", 0.5242, 0.471, 0.6702], ["O", 0.4069, 0.0468, 0.6266], ["Be", 0.2072, 0.0617, 0.9118], ["O", 0.5474, 0.4534, 0.8182], ["Be", 0.6382, 0.9359, 0.8139], ["Be", 0.8143, 0.8059, 0.68], ["Al", 0.3063, 0.439, 0.9062], ["O", 0.6442, 0.6473, 0.8685], ["O", 0.9799, 0.7775, 0.7027], ["O", 0.2012, 0.46, 0.6214], ["O", 0.4218, 0.4516, 0.4583], ["O", 0.1724, 0.69, 0.6627], ["Be", 0.4231, 0.3437, 0.4865], ["O", 0.3888, 0.8235, 0.5493], ["O", 0.6242, 0.7275, 0.5513], ["Be", 0.0487, 0.91, 0.7119], ["O", 0.3043, 0.2793, 0.8974], ["Be", 0.1144, 0.8668, 0.9377], ["Be", 0.4225, 0.8813, 0.8252], ["O", 0.8925, 0.2414, 0.8342], ["O", 0.1884, 0.8765, 0.5954], ["Be", 0.726, 0.74, 0.8438]]}, "definitions": "The barrier for holes is the channel's valence edge less the insulator's, and that for electrons is the insulator's conduction edge less the channel's. By our own rule, the glass's valence edge passes over one filled level for every 20 anions, which in oxides usually puts it 0.2 to 0.7 eV under the highest, and with nitrogen can put it further. Its conduction edge passes over up to as many empty levels that are spread over fewer than ten atoms.", "run_times": ["r²SCAN and HSE06 on the channel's crystal in our DFT code (8 atoms): 26 s on 16 vCPUs (Intel Xeon).", "melt, quench and vibrations of the glass with PET-MAD, 6 runs (147 atoms): 2,526 to 6,368 s each on 4 vCPUs (AMD EPYC).", "r²SCAN relaxation of the glass in our DFT code, 6 runs (147 atoms): 114 to 233 s each on 16 vCPUs (AMD EPYC).", "levels of the glass in our DFT code, once with HSE06 and twice with dielectric-dependent PBE0, 6 runs (147 atoms): 139 to 283 s each on 16 vCPUs (AMD EPYC, Intel Xeon).", "melt and quench of the insulator on the channel with PET-MAD, 10 runs (272 atoms): 1,223 to 3,339 s each on 16 vCPUs (AMD EPYC, Intel Xeon).", "r²SCAN relaxation of the stack in our DFT code, 10 runs (272 atoms): 116 to 390 s each on 16 vCPUs (AMD EPYC, Intel Xeon)."]}